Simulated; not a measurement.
{"formula": "Na3CeTi2Se6", "space_group": "C2/m", "property": "band gap", "method": {"name": "HSE06, without phonons or spin–orbit coupling", "program": "dft", "known_error": "In our tests on 44 magnetic insulators of 3d metals, HSE06 missed the measured gap, mostly an edge of absorption, by 0.7 eV on average, and was usually too wide."}, "notes": ["The least direct gap is taken within one spin.", "HSE06's band edges were sought on its k-mesh, at points where the ground state's bands lie at or near their edges, and where its own levels pointed to a narrower gap. So a place that symmetry doesn't fix is usually taken from those bands, and is only rough.", "HSE06 can hold up moments and open a false gap in a compound that is really a metal, as many with one d electron or a mixed valence are.", "Coordinates of k are in the reciprocal axes of the conventional cell.", "The remaining notes are on the crystal's structure and ground state.", "r²SCAN leaves the 4f electron of trivalent Ce at the Fermi level, which can make an insulator a metal. A partly filled 4f shell has several states in r²SCAN, and a calculation can end in one that is up to 0.1 eV per atom above the lowest.", "Without a U, r²SCAN can turn an insulating sulfide or selenide with moments into a metal, as r²SCAN did GaV₄S₈ in our tests, though most such metals had no gap in HSE06 either.", "r²SCAN can give a metal moments that are too large, or that the real one lacks, and can choose the wrong order."], "caution": "The crystal's structure or ground state is in some doubt; see the notes after the results.", "structure": {"cell": {"a": 6.898, "b": 11.963, "c": 7.266, "beta": 108.25}, "sites": [["Na", "2a", 0, 0, 0], ["Na", "4g", 0, 0.3407, 0], ["Ce", "2d", 0, 0.5, 0.5], ["Ti", "4h", 0, 0.169, 0.5], ["Se", "4i", 0.2118, 0, 0.7185], ["Se", "8j", 0.2381, 0.1794, 0.2791]], "relaxed_in": "r²SCAN", "starting_structure": "a calculated one from the Alexandria database"}, "values": {"band_gap_eV": 1.64, "gap_type": "indirect", "valence_top_at": "near k = (0, 0.5, 0.5)", "conduction_bottom_at": "zone-boundary point k = (0.5, 0.5, −0.5)", "least_direct_gap_eV": 1.8, "least_direct_gap_at": "near k = (0.3, 0.87, 0.31)"}, "ground_state": {"method": "r²SCAN", "program": "dft", "energy_above_hull_meV_per_atom": 38, "band_gap_eV": 0.0, "magnetic_order": "ferromagnetic", "kind_of_order_is_decided_in_this_method": false}, "notes_on_the_results": {"notes": ["Both edges belong to the majority spin.", "The structure was relaxed as a metal's, since r²SCAN leaves it no gap.", "The remaining notes are on the crystal's structure and ground state.", "The magnetic order is undecided, since an order that lay near or below parallel spins in rougher runs has no final run on this structure."]}, "run_times": {"this_property": ["HSE06 single point with band energies, 2 runs (12 atoms, 4×4×4 k-mesh, spin-polarised): 34 min (bands at 1 k-point) and 34 min (bands at 2 k-points) on 32 vCPUs (Intel Xeon)."]}}